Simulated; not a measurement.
{"material": "amorphous Si₀.₈B₀.₂O₁.₉ on 4H-SiC", "family": "amorphous insulators on GaN and silicon carbide", "design": {"channel": "4H-SiC", "host": "Si", "guest": "B", "share": 0.2, "nitrogen": 0}, "what": "one periodic stack of amorphous Si₀.₈B₀.₂O₁.₉ and 4H-SiC(0001), with two interfaces", "formula": "B8C120H24O88Si152", "method": "Quenched from the melt with the learned potential PET-MAD, and partly relaxed in r²SCAN with the channel's inner planes held. The barriers use this stack's line-up, HSE06 edges for the channel, and dielectric-dependent PBE0 edges for the vibrating glass. The channel is two mirrored halves, whose backs are capped with hydrogen and face each other across a gap.", "check_against_measurements": {"summary": "Barriers for holes were compared with 18 photoemission values from three groups, mostly of simple oxides on GaN. A change of insulator within one group's values was 0.63 eV off, against 1.03 eV for predicting no change, but among the metal oxides alone it was hardly better than predicting no change. Barriers for electrons failed the same check (1.6 eV off, no better than no change), and oxynitrides, the interface's own dipole and the other properties are unchecked.", "properties": {"barrier for holes": {"bar": "missed, with an error in a change of 0.63 eV, where 0.5 was allowed and predicting no change gives 1.03", "least_change_taken_as_resolved": "0.65 eV"}}, "failed": {"barrier for electrons": "an error in a change of 1.63 eV, against a bar of 0.50 and 1.60 for predicting no change"}}, "known_limit": "Against 12 measured cases on GaN and SiC, ten of this method's conduction edges were within about 0.8 eV, as often high as low. MgO's was about 3 eV too low, and that of an oxide of Al and Ti 1.5 eV too high. So a change in the barrier for electrons between insulators was no better than predicting none.", "caveats": ["By our own rule, a cell is partly crystallised if its cations' strongest Bragg peak is over half a perfect crystal's. Glassy ones have 0.15 to 0.4 of it, and some lie between.", "The hybrid's gaps of these glasses can miss those of real films by about 2 eV either way. Silica's is 9.9 eV against a measured 8.9 (Afanas'ev and Stesmans, 2000), and MgO's barriers on GaN are 2.3 eV for holes and 0.1 for electrons, against a measured 1.2 and 2.8 (Supardan and colleagues, 2019)."], "against_photoemission": "This very pair wasn't compared. In the check's SiO₂ on 4H-SiC, the insulator's conduction edge over the channel's valence edge is 0.13 eV above one group's measured value, and the barrier for holes is 0.88 eV above one group's measured value. This design may miss by another amount.", "quench_ps": 13.8, "partly_crystallised": false, "strongest_bragg_peak_of_the_cations": 0.239, "barriers_ev": {"electrons": 3.248, "holes": 3.733}, "r2scan_gap_at_one_k_point_ev": 3.074, "largest_force_left_ev_angstrom": 0.045, "structure_from_learned_potential": {"lattice_angstrom": [[9.228, 5.328, 0.0], [-9.228, 5.328, 0.0], [0.0, 0.0, 47.186]], "sites_fractional": [["Si", 0.9964, 0.4969, 0.5803], ["Si", 0.1636, 0.8343, 0.5817], ["Si", 0.9851, 0.995, 0.5819], ["Si", 0.1589, 0.3338, 0.582], ["Si", 0.3307, 0.6718, 0.58], ["Si", 0.3377, 0.1763, 0.5835], ["Si", 0.501, 0.5109, 0.5813], ["Si", 0.659, 0.8412, 0.5812], ["Si", 0.4976, 0.0053, 0.577], ["Si", 0.6636, 0.3362, 0.5807], ["Si", 0.8392, 0.6682, 0.5816], ["Si", 0.8297, 0.1701, 0.5785], ["C", 0.162, 0.6673, 0.5678], ["C", 0.3281, 0.0047, 0.5682], ["C", 0.1624, 0.1658, 0.5709], ["C", 0.3291, 0.5014, 0.5687], ["C", 0.4955, 0.8352, 0.5653], ["C", 0.4988, 0.3407, 0.5679], ["C", 0.671, 0.6753, 0.5693], ["C", 0.8266, 0.0018, 0.5667], ["C", 0.6646, 0.1719, 0.5661], ["C", 0.8314, 0.5, 0.5675], ["C", 0.9992, 0.8363, 0.5678], ["C", 0.9985, 0.3346, 0.5658], ["Si", 0.1657, 0.6667, 0.5275], ["Si", 0.3314, 0.0009, 0.5277], ["Si", 0.166, 0.1662, 0.5287], ["Si", 0.3322, 0.4998, 0.5279], ["Si", 0.4995, 0.8332, 0.5264], ["Si", 0.4996, 0.3346, 0.5278], ["Si", 0.668, 0.6685, 0.5281], ["Si", 0.832, 0.9998, 0.5271], ["Si", 0.6667, 0.168, 0.5267], ["Si", 0.8328, 0.4998, 0.5275], ["Si", 0.9999, 0.8339, 0.5277], ["Si", 0.0002, 0.3338, 0.5268], ["C", 0.1667, 0.5, 0.5142], ["C", 0.3333, 0.8333, 0.5142], ["C", 0.1667, 1.0, 0.5142], ["C", 0.3333, 0.3333, 0.5142], ["C", 0.5, 0.6667, 0.5142], ["C", 0.5, 0.1667, 0.5142], ["C", 0.6667, 0.5, 0.5142], ["C", 0.8333, 0.8333, 0.5142], ["C", 0.6667, 1.0, 0.5142], ["C", 0.8333, 0.3333, 0.5142], ["C", 0.0, 0.6667, 0.5142], ["C", 0.0, 0.1667, 0.5142], ["Si", 0.1667, 0.5, 0.4741], ["Si", 0.3333, 0.8333, 0.4741], ["Si", 0.1667, 1.0, 0.4741], ["Si", 0.3333, 0.3333, 0.4741], ["Si", 0.5, 0.6667, 0.4741], ["Si", 0.5, 0.1667, 0.4741], ["Si", 0.6667, 0.5, 0.4741], ["Si", 0.8333, 0.8333, 0.4741], ["Si", 0.6667, 1.0, 0.4741], ["Si", 0.8333, 0.3333, 0.4741], ["Si", 0.0, 0.6667, 0.4741], ["Si", 0.0, 0.1667, 0.4741], ["C", 0.1667, 0.6667, 0.4607], ["C", 0.3333, 0.0, 0.4607], ["C", 0.1667, 0.1667, 0.4607], ["C", 0.3333, 0.5, 0.4607], ["C", 0.5, 0.8333, 0.4607], ["C", 0.5, 0.3333, 0.4607], ["C", 0.6667, 0.6667, 0.4607], ["C", 0.8333, 0.0, 0.4607], ["C", 0.6667, 0.1667, 0.4607], ["C", 0.8333, 0.5, 0.4607], ["C", 0.0, 0.8333, 0.4607], ["C", 0.0, 0.3333, 0.4607], ["Si", 0.1667, 0.6667, 0.4207], ["Si", 0.3333, 0.0, 0.4207], ["Si", 0.1667, 0.1667, 0.4207], ["Si", 0.3333, 0.5, 0.4207], ["Si", 0.5, 0.8333, 0.4207], ["Si", 0.5, 0.3333, 0.4207], ["Si", 0.6667, 0.6667, 0.4207], ["Si", 0.8333, 0.0, 0.4207], ["Si", 0.6667, 0.1667, 0.4207], ["Si", 0.8333, 0.5, 0.4207], ["Si", 0.0, 0.8333, 0.4207], ["Si", 0.0, 0.3333, 0.4207], ["C", 1.0, 0.5, 0.4075], ["C", 0.1667, 0.8333, 0.4075], ["C", 0.0, 0.0, 0.4075], ["C", 0.1667, 0.3333, 0.4075], ["C", 0.3333, 0.6667, 0.4075], ["C", 0.3333, 0.1667, 0.4075], ["C", 0.5, 0.5, 0.4075], ["C", 0.6667, 0.8333, 0.4075], ["C", 0.5, 1.0, 0.4075], ["C", 0.6667, 0.3333, 0.4075], ["C", 0.8333, 0.6667, 0.4075], ["C", 0.8333, 0.1667, 0.4075], ["Si", 1.0, 0.5, 0.3673], ["Si", 0.1667, 0.8333, 0.3673], ["Si", 0.0, 0.0, 0.3673], ["Si", 0.1667, 0.3333, 0.3673], ["Si", 0.3333, 0.6667, 0.3673], ["Si", 0.3333, 0.1667, 0.3673], ["Si", 0.5, 0.5, 0.3673], ["Si", 0.6667, 0.8333, 0.3673], ["Si", 0.5, 1.0, 0.3673], ["Si", 0.6667, 0.3333, 0.3673], ["Si", 0.8333, 0.6667, 0.3673], ["Si", 0.8333, 0.1667, 0.3673], ["C", 0.1667, 0.6667, 0.354], ["C", 0.3333, 0.0, 0.354], ["C", 0.1667, 0.1667, 0.354], ["C", 0.3333, 0.5, 0.354], ["C", 0.5, 0.8333, 0.354], ["C", 0.5, 0.3333, 0.354], ["C", 0.6667, 0.6667, 0.354], ["C", 0.8333, 0.0, 0.354], ["C", 0.6667, 0.1667, 0.354], ["C", 0.8333, 0.5, 0.354], ["C", 0.0, 0.8333, 0.354], ["C", 0.0, 0.3333, 0.354], ["H", 0.1667, 0.6667, 0.3313], ["H", 0.3333, 0.0, 0.3313], ["H", 0.1667, 0.1667, 0.3313], ["H", 0.3333, 0.5, 0.3313], ["H", 0.5, 0.8333, 0.3313], ["H", 0.5, 0.3333, 0.3313], ["H", 0.6667, 0.6667, 0.3313], ["H", 0.8333, 0.0, 0.3313], ["H", 0.6667, 0.1667, 0.3313], ["H", 0.8333, 0.5, 0.3313], ["H", 0.0, 0.8333, 0.3313], ["H", 0.0, 0.3333, 0.3313], ["Si", 0.9983, 0.4998, 0.0002], ["Si", 0.1736, 0.8359, 0.0015], ["Si", 0.0088, 0.9963, 0.0006], ["Si", 0.1709, 0.3376, 0.9995], ["Si", 0.334, 0.6661, 0.0012], ["Si", 0.3379, 0.1673, 0.0005], ["Si", 0.4975, 0.5021, 0.9984], ["Si", 0.6654, 0.8356, 0.0003], ["Si", 0.5009, 0.0015, 0.0003], ["Si", 0.6782, 0.3395, 0.998], ["Si", 0.8368, 0.6711, 0.001], ["Si", 0.8391, 0.1591, 0.9985], ["C", 0.1667, 0.6653, 0.0132], ["C", 0.3374, 0.0025, 0.0151], ["C", 0.1702, 0.1692, 0.0125], ["C", 0.3348, 0.5003, 0.0145], ["C", 0.4998, 0.8349, 0.0137], ["C", 0.5065, 0.3372, 0.011], ["C", 0.6656, 0.6673, 0.0122], ["C", 0.8383, 0.9962, 0.0134], ["C", 0.6728, 0.1678, 0.0113], ["C", 0.8352, 0.5033, 0.0139], ["C", 0.0051, 0.8321, 0.0147], ["C", 0.0004, 0.3316, 0.012], ["Si", 0.1663, 0.6662, 0.0535], ["Si", 0.3341, 0.0005, 0.0541], ["Si", 0.1672, 0.1673, 0.0531], ["Si", 0.3337, 0.4998, 0.0537], ["Si", 0.4998, 0.8337, 0.0536], ["Si", 0.5016, 0.3344, 0.0525], ["Si", 0.6659, 0.6665, 0.053], ["Si", 0.8343, 0.9993, 0.0533], ["Si", 0.668, 0.1672, 0.0525], ["Si", 0.8333, 0.5004, 0.0535], ["Si", 0.0008, 0.833, 0.054], ["Si", 0.9998, 0.3327, 0.0528], ["C", 0.1667, 0.5, 0.0666], ["C", 0.3333, 0.8333, 0.0666], ["C", 0.1667, 1.0, 0.0666], ["C", 0.3333, 0.3333, 0.0666], ["C", 0.5, 0.6667, 0.0666], ["C", 0.5, 0.1667, 0.0666], ["C", 0.6667, 0.5, 0.0666], ["C", 0.8333, 0.8333, 0.0666], ["C", 0.6667, 1.0, 0.0666], ["C", 0.8333, 0.3333, 0.0666], ["C", 0.0, 0.6667, 0.0666], ["C", 0.0, 0.1667, 0.0666], ["Si", 0.1667, 0.5, 0.1067], ["Si", 0.3333, 0.8333, 0.1067], ["Si", 0.1667, 1.0, 0.1067], ["Si", 0.3333, 0.3333, 0.1067], ["Si", 0.5, 0.6667, 0.1067], ["Si", 0.5, 0.1667, 0.1067], ["Si", 0.6667, 0.5, 0.1067], ["Si", 0.8333, 0.8333, 0.1067], ["Si", 0.6667, 1.0, 0.1067], ["Si", 0.8333, 0.3333, 0.1067], ["Si", 0.0, 0.6667, 0.1067], ["Si", 0.0, 0.1667, 0.1067], ["C", 0.1667, 0.6667, 0.1201], ["C", 0.3333, 0.0, 0.1201], ["C", 0.1667, 0.1667, 0.1201], ["C", 0.3333, 0.5, 0.1201], ["C", 0.5, 0.8333, 0.1201], ["C", 0.5, 0.3333, 0.1201], ["C", 0.6667, 0.6667, 0.1201], ["C", 0.8333, 0.0, 0.1201], ["C", 0.6667, 0.1667, 0.1201], ["C", 0.8333, 0.5, 0.1201], ["C", 0.0, 0.8333, 0.1201], ["C", 0.0, 0.3333, 0.1201], ["Si", 0.1667, 0.6667, 0.1601], ["Si", 0.3333, 0.0, 0.1601], ["Si", 0.1667, 0.1667, 0.1601], ["Si", 0.3333, 0.5, 0.1601], ["Si", 0.5, 0.8333, 0.1601], ["Si", 0.5, 0.3333, 0.1601], ["Si", 0.6667, 0.6667, 0.1601], ["Si", 0.8333, 0.0, 0.1601], ["Si", 0.6667, 0.1667, 0.1601], ["Si", 0.8333, 0.5, 0.1601], ["Si", 0.0, 0.8333, 0.1601], ["Si", 0.0, 0.3333, 0.1601], ["C", 1.0, 0.5, 0.1733], ["C", 0.1667, 0.8333, 0.1733], ["C", 0.0, 0.0, 0.1733], ["C", 0.1667, 0.3333, 0.1733], ["C", 0.3333, 0.6667, 0.1733], ["C", 0.3333, 0.1667, 0.1733], ["C", 0.5, 0.5, 0.1733], ["C", 0.6667, 0.8333, 0.1733], ["C", 0.5, 1.0, 0.1733], ["C", 0.6667, 0.3333, 0.1733], ["C", 0.8333, 0.6667, 0.1733], ["C", 0.8333, 0.1667, 0.1733], ["Si", 1.0, 0.5, 0.2134], ["Si", 0.1667, 0.8333, 0.2134], ["Si", 0.0, 0.0, 0.2134], ["Si", 0.1667, 0.3333, 0.2134], ["Si", 0.3333, 0.6667, 0.2134], ["Si", 0.3333, 0.1667, 0.2134], ["Si", 0.5, 0.5, 0.2134], ["Si", 0.6667, 0.8333, 0.2134], ["Si", 0.5, 1.0, 0.2134], ["Si", 0.6667, 0.3333, 0.2134], ["Si", 0.8333, 0.6667, 0.2134], ["Si", 0.8333, 0.1667, 0.2134], ["C", 0.1667, 0.6667, 0.2268], ["C", 0.3333, 0.0, 0.2268], ["C", 0.1667, 0.1667, 0.2268], ["C", 0.3333, 0.5, 0.2268], ["C", 0.5, 0.8333, 0.2268], ["C", 0.5, 0.3333, 0.2268], ["C", 0.6667, 0.6667, 0.2268], ["C", 0.8333, 0.0, 0.2268], ["C", 0.6667, 0.1667, 0.2268], ["C", 0.8333, 0.5, 0.2268], ["C", 0.0, 0.8333, 0.2268], ["C", 0.0, 0.3333, 0.2268], ["H", 0.1667, 0.6667, 0.2495], ["H", 0.3333, 0.0, 0.2495], ["H", 0.1667, 0.1667, 0.2495], ["H", 0.3333, 0.5, 0.2495], ["H", 0.5, 0.8333, 0.2495], ["H", 0.5, 0.3333, 0.2495], ["H", 0.6667, 0.6667, 0.2495], ["H", 0.8333, 0.0, 0.2495], ["H", 0.6667, 0.1667, 0.2495], ["H", 0.8333, 0.5, 0.2495], ["H", 0.0, 0.8333, 0.2495], ["H", 0.0, 0.3333, 0.2495], ["Si", 0.1103, 0.4822, 0.772], ["O", 0.0841, 0.6146, 0.7629], ["Si", 0.2981, 0.1008, 0.8958], ["O", 0.5915, 0.107, 0.8329], ["O", 0.4104, 0.3604, 0.7587], ["O", 0.4342, 0.8834, 0.6571], ["Si", 0.4352, 0.0122, 0.6764], ["Si", 0.9315, 0.7051, 0.8465], ["O", 0.3492, 0.3803, 0.7042], ["O", 0.7336, 0.0315, 0.9155], ["O", 0.8469, 0.1275, 0.9643], ["O", 0.5178, 0.1672, 0.6606], ["O", 0.1978, 0.8254, 0.7305], ["O", 0.0268, 0.9747, 0.9665], ["O", 0.1365, 0.873, 0.783], ["Si", 0.4141, 0.747, 0.8504], ["O", 0.7889, 0.8873, 0.8148], ["O", 0.3105, 0.0967, 0.7387], ["Si", 0.977, 0.3224, 0.6283], ["O", 0.8025, 0.1842, 0.8723], ["O", 0.8649, 0.4923, 0.9229], ["Si", 0.945, 0.5898, 0.6954], ["O", 0.0411, 0.342, 0.752], ["O", 0.4104, 0.1274, 0.8706], ["O", 0.3126, 0.5338, 0.9183], ["O", 0.0158, 0.7773, 0.9229], ["O", 0.1224, 0.2372, 0.6855], ["Si", 0.4782, 0.8575, 0.6262], ["Si", 0.1957, 0.7865, 0.7638], ["Si", 0.4246, 0.0421, 0.8431], ["O", 0.2767, 0.2388, 0.9067], ["B", 0.6968, 0.2701, 0.7692], ["O", 0.3878, 0.6854, 0.8184], ["O", 0.6546, 0.3323, 0.6154], ["Si", 0.7713, 0.9779, 0.9446], ["Si", 0.6461, 0.7605, 0.7429], ["O", 0.3469, 0.7031, 0.6143], ["O", 0.1271, 0.3285, 0.6166], ["Si", 0.745, 0.8344, 0.8476], ["O", 0.5821, 0.7939, 0.8561], ["O", 0.9294, 0.9623, 0.6148], ["O", 0.0023, 0.8654, 0.6558], ["O", 0.6257, 0.8793, 0.7254], ["B", 0.2318, 0.3727, 0.6915], ["Si", 0.4741, 0.4363, 0.7274], ["O", 0.4958, 0.0024, 0.6112], ["O", 0.9197, 0.6172, 0.8177], ["O", 0.063, 0.8644, 0.8385], ["O", 0.845, 0.8896, 0.9299], ["O", 0.5587, 0.4314, 0.6561], ["O", 0.978, 0.4958, 0.9657], ["O", 0.8603, 0.1515, 0.8193], ["O", 0.8822, 0.1492, 0.7136], ["O", 0.1518, 0.8171, 0.6167], ["B", 0.3702, 0.6235, 0.6848], ["O", 0.471, 0.6306, 0.6656], ["O", 0.5481, 0.2049, 0.7717], ["O", 0.9672, 0.6398, 0.8743], ["O", 0.3725, 0.2059, 0.6181], ["Si", 0.8725, 0.8946, 0.6467], ["O", 0.0037, 0.6319, 0.6629], ["O", 0.3178, 0.0525, 0.8196], ["B", 0.5121, 0.8686, 0.7106], ["O", 0.3321, 0.0132, 0.9198], ["Si", 0.1454, 0.9653, 0.8115], ["Si", 0.0013, 0.6326, 0.9074], ["O", 0.148, 0.622, 0.9097], ["O", 0.8395, 0.185, 0.6128], ["O", 0.8179, 0.8134, 0.742], ["Si", 0.4036, 0.7, 0.7845], ["O", 0.847, 0.6903, 0.9664], ["O", 0.3297, 0.6514, 0.9668], ["O", 0.2773, 0.9885, 0.6857], ["O", 0.0443, 0.9443, 0.7185], ["O", 0.3554, 0.817, 0.774], ["O", 0.6558, 0.8539, 0.9659], ["O", 0.3981, 0.7336, 0.7029], ["O", 0.9401, 0.2903, 0.6612], ["O", 0.3398, 0.1468, 0.9662], ["O", 0.0681, 0.064, 0.8062], ["O", 0.189, 0.3622, 0.965], ["O", 0.6269, 0.8564, 0.6155], ["Si", 0.8913, 0.4602, 0.8089], ["O", 0.7833, 0.4003, 0.7819], ["Si", 0.8511, 0.0864, 0.8896], ["O", 0.7277, 0.7338, 0.6497], ["O", 0.1233, 0.0255, 0.8876], ["Si", 0.4547, 0.2372, 0.7497], ["B", 0.1311, 0.1513, 0.8984], ["O", 0.4815, 0.0021, 0.9655], ["Si", 0.5704, 0.5864, 0.6472], ["O", 0.3757, 0.8767, 0.852], ["B", 0.2556, 0.5963, 0.9005], ["Si", 0.0105, 0.7405, 0.6378], ["Si", 0.9057, 0.0461, 0.802], ["Si", 0.5222, 0.2837, 0.6382], ["O", 0.564, 0.7413, 0.7731], ["O", 0.9289, 0.4578, 0.71], ["O", 0.9912, 0.4724, 0.6151], ["O", 0.554, 0.3389, 0.7226], ["Si", 0.3376, 0.003, 0.9535], ["O", 0.5136, 0.9954, 0.7045], ["O", 0.3105, 0.6295, 0.8736], ["O", 0.8725, 0.662, 0.6155], ["O", 0.869, 0.0149, 0.6667], ["O", 0.2351, 0.4998, 0.685], ["O", 0.4708, 0.5084, 0.9638], ["Si", 0.9499, 0.1733, 0.6824], ["B", 0.851, 0.4504, 0.9505], ["Si", 0.3256, 0.5109, 0.9516], ["O", 0.0204, 0.1796, 0.9007], ["O", 0.8907, 0.0717, 0.7686], ["Si", 0.7646, 0.195, 0.8398], ["O", 0.748, 0.1979, 0.7543], ["O", 0.8462, 0.9647, 0.8689], ["Si", 0.9398, 0.8305, 0.9457], ["O", 0.2833, 0.5434, 0.7721], ["O", 0.1991, 0.8563, 0.9669], ["O", 0.8124, 0.3618, 0.8361], ["O", 0.5073, 0.5409, 0.6151], ["O", 0.035, 0.4465, 0.8032], ["B", 0.9166, 0.8172, 0.723], ["O", 0.5691, 0.6074, 0.7263], ["Si", 0.2083, 0.97, 0.7172], ["O", 0.781, 0.7054, 0.8523], ["O", 0.8893, 0.6937, 0.7084], ["O", 0.7168, 0.3647, 0.9635], ["Si", 0.8919, 0.1915, 0.7466]]}, "structure_after_r2scan": {"lattice_angstrom": [[9.228, 5.328, 0.0], [-9.228, 5.328, 0.0], [0.0, 0.0, 47.186]], "sites_fractional": [["Si", 0.9964, 0.4943, 0.5804], ["Si", 0.1637, 0.8324, 0.5815], ["Si", 0.9856, 0.9923, 0.5819], ["Si", 0.1599, 0.3317, 0.5818], ["Si", 0.3308, 0.6696, 0.5799], ["Si", 0.338, 0.1737, 0.5835], ["Si", 0.501, 0.5078, 0.5811], ["Si", 0.6597, 0.8384, 0.5809], ["Si", 0.4976, 0.0028, 0.5773], ["Si", 0.6635, 0.333, 0.5806], ["Si", 0.8392, 0.6657, 0.5815], ["Si", 0.8301, 0.1676, 0.5786], ["C", 0.1622, 0.6654, 0.5679], ["C", 0.3288, 0.0029, 0.5682], ["C", 0.1628, 0.1636, 0.5711], ["C", 0.3297, 0.4997, 0.5686], ["C", 0.4958, 0.8334, 0.5653], ["C", 0.4991, 0.3385, 0.5679], ["C", 0.6709, 0.6727, 0.5692], ["C", 0.8275, 1.0, 0.5668], ["C", 0.6647, 0.1692, 0.5662], ["C", 0.8312, 0.4976, 0.5676], ["C", 0.9993, 0.8343, 0.5677], ["C", 0.9988, 0.3326, 0.5658], ["Si", 0.1656, 0.6662, 0.5276], ["Si", 0.3315, 0.0006, 0.5277], ["Si", 0.166, 0.1656, 0.5287], ["Si", 0.3322, 0.4995, 0.5279], ["Si", 0.4995, 0.833, 0.5265], ["Si", 0.4996, 0.3342, 0.5278], ["Si", 0.6682, 0.6682, 0.5281], ["Si", 0.832, 0.9995, 0.5272], ["Si", 0.6667, 0.1675, 0.5268], ["Si", 0.8328, 0.4993, 0.5275], ["Si", 1.0, 0.8336, 0.5277], ["Si", 0.0002, 0.3334, 0.5268], ["C", 0.1667, 0.5, 0.5142], ["C", 0.3333, 0.8333, 0.5142], ["C", 0.1667, 1.0, 0.5142], ["C", 0.3333, 0.3333, 0.5142], ["C", 0.5, 0.6667, 0.5142], ["C", 0.5, 0.1667, 0.5142], ["C", 0.6667, 0.5, 0.5142], ["C", 0.8333, 0.8333, 0.5142], ["C", 0.6667, 1.0, 0.5142], ["C", 0.8333, 0.3333, 0.5142], ["C", 0.0, 0.6667, 0.5142], ["C", 0.0, 0.1667, 0.5142], ["Si", 0.1667, 0.5, 0.4741], ["Si", 0.3333, 0.8333, 0.4741], ["Si", 0.1667, 1.0, 0.4741], ["Si", 0.3333, 0.3333, 0.4741], ["Si", 0.5, 0.6667, 0.4741], ["Si", 0.5, 0.1667, 0.4741], ["Si", 0.6667, 0.5, 0.4741], ["Si", 0.8333, 0.8333, 0.4741], ["Si", 0.6667, 1.0, 0.4741], ["Si", 0.8333, 0.3333, 0.4741], ["Si", 0.0, 0.6667, 0.4741], ["Si", 0.0, 0.1667, 0.4741], ["C", 0.1667, 0.6667, 0.4607], ["C", 0.3333, 0.0, 0.4607], ["C", 0.1667, 0.1667, 0.4607], ["C", 0.3333, 0.5, 0.4607], ["C", 0.5, 0.8333, 0.4607], ["C", 0.5, 0.3333, 0.4607], ["C", 0.6667, 0.6667, 0.4607], ["C", 0.8333, 0.0, 0.4607], ["C", 0.6667, 0.1667, 0.4607], ["C", 0.8333, 0.5, 0.4607], ["C", 0.0, 0.8333, 0.4607], ["C", 0.0, 0.3333, 0.4607], ["Si", 0.1667, 0.6667, 0.4207], ["Si", 0.3333, 0.0, 0.4207], ["Si", 0.1667, 0.1667, 0.4207], ["Si", 0.3333, 0.5, 0.4207], ["Si", 0.5, 0.8333, 0.4207], ["Si", 0.5, 0.3333, 0.4207], ["Si", 0.6667, 0.6667, 0.4207], ["Si", 0.8333, 0.0, 0.4207], ["Si", 0.6667, 0.1667, 0.4207], ["Si", 0.8333, 0.5, 0.4207], ["Si", 0.0, 0.8333, 0.4207], ["Si", 0.0, 0.3333, 0.4207], ["C", 1.0, 0.5, 0.4075], ["C", 0.1667, 0.8333, 0.4075], ["C", 0.0, 0.0, 0.4075], ["C", 0.1667, 0.3333, 0.4075], ["C", 0.3333, 0.6667, 0.4075], ["C", 0.3333, 0.1667, 0.4075], ["C", 0.5, 0.5, 0.4075], ["C", 0.6667, 0.8333, 0.4075], ["C", 0.5, 1.0, 0.4075], ["C", 0.6667, 0.3333, 0.4075], ["C", 0.8333, 0.6667, 0.4075], ["C", 0.8333, 0.1667, 0.4075], ["Si", 1.0, 0.5, 0.3673], ["Si", 0.1667, 0.8333, 0.3673], ["Si", 0.0, 0.0, 0.3673], ["Si", 0.1667, 0.3333, 0.3673], ["Si", 0.3333, 0.6667, 0.3673], ["Si", 0.3333, 0.1667, 0.3673], ["Si", 0.5, 0.5, 0.3673], ["Si", 0.6667, 0.8333, 0.3673], ["Si", 0.5, 1.0, 0.3673], ["Si", 0.6667, 0.3333, 0.3673], ["Si", 0.8333, 0.6667, 0.3673], ["Si", 0.8333, 0.1667, 0.3673], ["C", 0.1667, 0.6667, 0.354], ["C", 0.3333, 0.0, 0.354], ["C", 0.1667, 0.1667, 0.354], ["C", 0.3333, 0.5, 0.354], ["C", 0.5, 0.8333, 0.354], ["C", 0.5, 0.3333, 0.354], ["C", 0.6667, 0.6667, 0.354], ["C", 0.8333, 0.0, 0.354], ["C", 0.6667, 0.1667, 0.354], ["C", 0.8333, 0.5, 0.354], ["C", 0.0, 0.8333, 0.354], ["C", 0.0, 0.3333, 0.354], ["H", 0.1667, 0.6667, 0.3313], ["H", 0.3333, 0.0, 0.3313], ["H", 0.1667, 0.1667, 0.3313], ["H", 0.3333, 0.5, 0.3313], ["H", 0.5, 0.8333, 0.3313], ["H", 0.5, 0.3333, 0.3313], ["H", 0.6667, 0.6667, 0.3313], ["H", 0.8333, 0.0, 0.3313], ["H", 0.6667, 0.1667, 0.3313], ["H", 0.8333, 0.5, 0.3313], ["H", 0.0, 0.8333, 0.3313], ["H", 0.0, 0.3333, 0.3313], ["Si", 0.9982, 0.4984, 0.0004], ["Si", 0.1732, 0.8344, 0.0015], ["Si", 0.0078, 0.9943, 0.0005], ["Si", 0.1704, 0.336, 0.9996], ["Si", 0.3338, 0.6648, 0.0011], ["Si", 0.3373, 0.1658, 0.0003], ["Si", 0.4977, 0.5008, 0.9986], ["Si", 0.6655, 0.8343, 0.0003], ["Si", 0.5009, 0.0001, 0.0004], ["Si", 0.6776, 0.3376, 0.9982], ["Si", 0.8364, 0.6693, 0.0011], ["Si", 0.839, 0.1577, 0.9984], ["C", 0.1668, 0.6643, 0.0132], ["C", 0.3372, 0.0015, 0.015], ["C", 0.1698, 0.1677, 0.0123], ["C", 0.3347, 0.4992, 0.0146], ["C", 0.4998, 0.8336, 0.0135], ["C", 0.5059, 0.3356, 0.0109], ["C", 0.6658, 0.6662, 0.0123], ["C", 0.8381, 0.9951, 0.0134], ["C", 0.6727, 0.1664, 0.0113], ["C", 0.835, 0.502, 0.014], ["C", 0.0048, 0.8307, 0.0147], ["C", 0.0003, 0.3304, 0.0121], ["Si", 0.1662, 0.666, 0.0534], ["Si", 0.334, 0.0003, 0.054], ["Si", 0.1671, 0.167, 0.053], ["Si", 0.3336, 0.4997, 0.0537], ["Si", 0.4997, 0.8333, 0.0534], ["Si", 0.5015, 0.3341, 0.0524], ["Si", 0.6658, 0.6663, 0.0529], ["Si", 0.8343, 0.9991, 0.0533], ["Si", 0.668, 0.1668, 0.0525], ["Si", 0.8333, 0.5003, 0.0535], ["Si", 0.0008, 0.8327, 0.054], ["Si", 0.9997, 0.3323, 0.0528], ["C", 0.1667, 0.5, 0.0666], ["C", 0.3333, 0.8333, 0.0666], ["C", 0.1667, 1.0, 0.0666], ["C", 0.3333, 0.3333, 0.0666], ["C", 0.5, 0.6667, 0.0666], ["C", 0.5, 0.1667, 0.0666], ["C", 0.6667, 0.5, 0.0666], ["C", 0.8333, 0.8333, 0.0666], ["C", 0.6667, 1.0, 0.0666], ["C", 0.8333, 0.3333, 0.0666], ["C", 0.0, 0.6667, 0.0666], ["C", 0.0, 0.1667, 0.0666], ["Si", 0.1667, 0.5, 0.1067], ["Si", 0.3333, 0.8333, 0.1067], ["Si", 0.1667, 1.0, 0.1067], ["Si", 0.3333, 0.3333, 0.1067], ["Si", 0.5, 0.6667, 0.1067], ["Si", 0.5, 0.1667, 0.1067], ["Si", 0.6667, 0.5, 0.1067], ["Si", 0.8333, 0.8333, 0.1067], ["Si", 0.6667, 1.0, 0.1067], ["Si", 0.8333, 0.3333, 0.1067], ["Si", 0.0, 0.6667, 0.1067], ["Si", 0.0, 0.1667, 0.1067], ["C", 0.1667, 0.6667, 0.1201], ["C", 0.3333, 0.0, 0.1201], ["C", 0.1667, 0.1667, 0.1201], ["C", 0.3333, 0.5, 0.1201], ["C", 0.5, 0.8333, 0.1201], ["C", 0.5, 0.3333, 0.1201], ["C", 0.6667, 0.6667, 0.1201], ["C", 0.8333, 0.0, 0.1201], ["C", 0.6667, 0.1667, 0.1201], ["C", 0.8333, 0.5, 0.1201], ["C", 0.0, 0.8333, 0.1201], ["C", 0.0, 0.3333, 0.1201], ["Si", 0.1667, 0.6667, 0.1601], ["Si", 0.3333, 0.0, 0.1601], ["Si", 0.1667, 0.1667, 0.1601], ["Si", 0.3333, 0.5, 0.1601], ["Si", 0.5, 0.8333, 0.1601], ["Si", 0.5, 0.3333, 0.1601], ["Si", 0.6667, 0.6667, 0.1601], ["Si", 0.8333, 0.0, 0.1601], ["Si", 0.6667, 0.1667, 0.1601], ["Si", 0.8333, 0.5, 0.1601], ["Si", 0.0, 0.8333, 0.1601], ["Si", 0.0, 0.3333, 0.1601], ["C", 1.0, 0.5, 0.1733], ["C", 0.1667, 0.8333, 0.1733], ["C", 0.0, 0.0, 0.1733], ["C", 0.1667, 0.3333, 0.1733], ["C", 0.3333, 0.6667, 0.1733], ["C", 0.3333, 0.1667, 0.1733], ["C", 0.5, 0.5, 0.1733], ["C", 0.6667, 0.8333, 0.1733], ["C", 0.5, 1.0, 0.1733], ["C", 0.6667, 0.3333, 0.1733], ["C", 0.8333, 0.6667, 0.1733], ["C", 0.8333, 0.1667, 0.1733], ["Si", 1.0, 0.5, 0.2134], ["Si", 0.1667, 0.8333, 0.2134], ["Si", 0.0, 0.0, 0.2134], ["Si", 0.1667, 0.3333, 0.2134], ["Si", 0.3333, 0.6667, 0.2134], ["Si", 0.3333, 0.1667, 0.2134], ["Si", 0.5, 0.5, 0.2134], ["Si", 0.6667, 0.8333, 0.2134], ["Si", 0.5, 1.0, 0.2134], ["Si", 0.6667, 0.3333, 0.2134], ["Si", 0.8333, 0.6667, 0.2134], ["Si", 0.8333, 0.1667, 0.2134], ["C", 0.1667, 0.6667, 0.2268], ["C", 0.3333, 0.0, 0.2268], ["C", 0.1667, 0.1667, 0.2268], ["C", 0.3333, 0.5, 0.2268], ["C", 0.5, 0.8333, 0.2268], ["C", 0.5, 0.3333, 0.2268], ["C", 0.6667, 0.6667, 0.2268], ["C", 0.8333, 0.0, 0.2268], ["C", 0.6667, 0.1667, 0.2268], ["C", 0.8333, 0.5, 0.2268], ["C", 0.0, 0.8333, 0.2268], ["C", 0.0, 0.3333, 0.2268], ["H", 0.1667, 0.6667, 0.2495], ["H", 0.3333, 0.0, 0.2495], ["H", 0.1667, 0.1667, 0.2495], ["H", 0.3333, 0.5, 0.2495], ["H", 0.5, 0.8333, 0.2495], ["H", 0.5, 0.3333, 0.2495], ["H", 0.6667, 0.6667, 0.2495], ["H", 0.8333, 0.0, 0.2495], ["H", 0.6667, 0.1667, 0.2495], ["H", 0.8333, 0.5, 0.2495], ["H", 0.0, 0.8333, 0.2495], ["H", 0.0, 0.3333, 0.2495], ["Si", 0.1055, 0.4597, 0.7722], ["O", 0.0829, 0.5923, 0.7619], ["Si", 0.2988, 0.0866, 0.8941], ["O", 0.5871, 0.083, 0.8311], ["O", 0.4093, 0.3474, 0.7555], ["O", 0.4431, 0.879, 0.6575], ["Si", 0.4401, 0.0049, 0.6769], ["Si", 0.9275, 0.6884, 0.8463], ["O", 0.3581, 0.3493, 0.6996], ["O", 0.7379, 0.0266, 0.9152], ["O", 0.8482, 0.1252, 0.9642], ["O", 0.5179, 0.1603, 0.6611], ["O", 0.2044, 0.8086, 0.7307], ["O", 0.0252, 0.9699, 0.9665], ["O", 0.1331, 0.8471, 0.7827], ["Si", 0.4094, 0.724, 0.8492], ["O", 0.7808, 0.867, 0.8146], ["O", 0.3134, 0.0794, 0.7397], ["Si", 0.9796, 0.3186, 0.6281], ["O", 0.7997, 0.1635, 0.8703], ["O", 0.8643, 0.4846, 0.9229], ["Si", 0.9493, 0.5761, 0.6938], ["O", 0.0288, 0.3157, 0.7536], ["O", 0.4081, 0.1023, 0.8692], ["O", 0.3131, 0.5281, 0.9184], ["O", 0.015, 0.7691, 0.923], ["O", 0.1188, 0.2192, 0.6867], ["Si", 0.4805, 0.853, 0.6261], ["Si", 0.1957, 0.7635, 0.7637], ["Si", 0.4202, 0.0193, 0.8411], ["O", 0.2801, 0.2285, 0.903], ["B", 0.6956, 0.2551, 0.7694], ["O", 0.3899, 0.6561, 0.8179], ["O", 0.6545, 0.3245, 0.6153], ["Si", 0.7745, 0.9752, 0.9446], ["Si", 0.6429, 0.7363, 0.7411], ["O", 0.3475, 0.7003, 0.6143], ["O", 0.1296, 0.3262, 0.6165], ["Si", 0.7396, 0.8151, 0.8475], ["O", 0.5773, 0.776, 0.8564], ["O", 0.9302, 0.9558, 0.6149], ["O", 0.9987, 0.8567, 0.6563], ["O", 0.6272, 0.8611, 0.7247], ["B", 0.2362, 0.3507, 0.6918], ["Si", 0.4783, 0.4149, 0.724], ["O", 0.4948, 0.9968, 0.6114], ["O", 0.916, 0.5979, 0.8181], ["O", 0.0583, 0.8469, 0.8377], ["O", 0.8464, 0.8848, 0.9298], ["O", 0.5632, 0.4254, 0.6558], ["O", 0.9774, 0.4933, 0.9659], ["O", 0.8587, 0.1337, 0.8174], ["O", 0.8751, 0.1363, 0.7131], ["O", 0.1524, 0.8171, 0.6166], ["B", 0.3708, 0.6079, 0.6861], ["O", 0.4642, 0.615, 0.6653], ["O", 0.5486, 0.1999, 0.7733], ["O", 0.9657, 0.628, 0.8744], ["O", 0.3731, 0.2008, 0.6183], ["Si", 0.8705, 0.8872, 0.6465], ["O", 0.0104, 0.6275, 0.662], ["O", 0.3129, 0.0336, 0.8183], ["B", 0.5147, 0.8564, 0.7103], ["O", 0.3331, 0.0073, 0.9197], ["Si", 0.1403, 0.9435, 0.8103], ["Si", 0.0011, 0.6248, 0.9076], ["O", 0.1489, 0.616, 0.9096], ["O", 0.8416, 0.1815, 0.6129], ["O", 0.8136, 0.7872, 0.7414], ["Si", 0.4006, 0.6713, 0.7839], ["O", 0.8463, 0.686, 0.9665], ["O", 0.3295, 0.6491, 0.9667], ["O", 0.2803, 0.975, 0.6865], ["O", 0.0462, 0.9242, 0.72], ["O", 0.3531, 0.7904, 0.7746], ["O", 0.658, 0.8522, 0.9659], ["O", 0.3989, 0.7232, 0.7028], ["O", 0.9476, 0.2854, 0.6612], ["O", 0.3392, 0.1442, 0.9659], ["O", 0.0604, 0.039, 0.804], ["O", 0.1889, 0.3605, 0.965], ["O", 0.6288, 0.8525, 0.6154], ["Si", 0.8905, 0.4431, 0.8088], ["O", 0.7907, 0.3867, 0.7806], ["Si", 0.8509, 0.071, 0.8886], ["O", 0.7245, 0.7271, 0.65], ["O", 0.1232, 0.009, 0.8865], ["Si", 0.4563, 0.2238, 0.7496], ["B", 0.1329, 0.1383, 0.8959], ["O", 0.4817, 0.0006, 0.9655], ["Si", 0.5692, 0.5776, 0.6471], ["O", 0.3683, 0.8518, 0.8487], ["B", 0.2536, 0.5862, 0.9003], ["Si", 0.0116, 0.7367, 0.6375], ["Si", 0.8982, 0.0224, 0.8007], ["Si", 0.5228, 0.2758, 0.6381], ["O", 0.5579, 0.71, 0.7711], ["O", 0.9319, 0.4409, 0.7078], ["O", 0.9911, 0.4676, 0.6151], ["O", 0.5607, 0.3189, 0.7224], ["Si", 0.3379, 0.0005, 0.9535], ["O", 0.5188, 0.9853, 0.7049], ["O", 0.3038, 0.6114, 0.8729], ["O", 0.8731, 0.6588, 0.6155], ["O", 0.8658, 0.0072, 0.6664], ["O", 0.2408, 0.4811, 0.6894], ["O", 0.4707, 0.5062, 0.964], ["Si", 0.9485, 0.1642, 0.6824], ["B", 0.8502, 0.4458, 0.9508], ["Si", 0.3259, 0.5085, 0.9518], ["O", 0.0223, 0.1664, 0.8983], ["O", 0.8777, 0.0429, 0.7672], ["Si", 0.7601, 0.1729, 0.838], ["O", 0.7364, 0.173, 0.7548], ["O", 0.842, 0.9442, 0.8688], ["Si", 0.94, 0.8248, 0.9457], ["O", 0.2773, 0.5159, 0.7718], ["O", 0.1991, 0.8545, 0.9669], ["O", 0.8042, 0.339, 0.8347], ["O", 0.5068, 0.5345, 0.6151], ["O", 0.0376, 0.4346, 0.804], ["B", 0.9179, 0.7965, 0.7232], ["O", 0.5663, 0.5876, 0.7226], ["Si", 0.2111, 0.9527, 0.7181], ["O", 0.7755, 0.6859, 0.8519], ["O", 0.8931, 0.6761, 0.7079], ["O", 0.7162, 0.3614, 0.9637], ["Si", 0.8804, 0.1676, 0.7465]]}, "definitions": "The barrier for holes is the channel's valence edge less the insulator's, and that for electrons is the insulator's conduction edge less the channel's. By our own rule, the glass's valence edge passes over one filled level for every 20 anions, which in oxides usually puts it 0.2 to 0.7 eV under the highest, and with nitrogen can put it further. Its conduction edge passes over up to as many empty levels that are spread over fewer than ten atoms.", "run_times": ["r²SCAN and HSE06 on the channel's crystal (8 atoms): 8 s on 16 vCPUs (Intel Xeon).", "melt, quench and vibrations of the glass with PET-MAD, 6 runs (116 atoms): 1,017 to 2,958 s each on 4 vCPUs (AMD EPYC, Intel Xeon).", "r²SCAN relaxation of the glass in the DFT code, 6 runs (116 atoms): 87 to 425 s each on 16 vCPUs (AMD EPYC, Intel Xeon).", "levels of the glass in the DFT code, once with HSE06 and twice with dielectric-dependent PBE0, 6 runs (116 atoms): 215 to 599 s each on 16 vCPUs (AMD EPYC, Intel Xeon).", "melt and quench of the insulator on the channel with PET-MAD, 10 runs (296 atoms): 900 to 2,930 s each on 16 vCPUs (AMD EPYC, Intel Xeon).", "r²SCAN relaxation of the stack in the DFT code, 10 runs (392 atoms): 201 to 431 s each on 16 vCPUs (Intel Xeon)."]}